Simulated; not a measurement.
{"formula": "Mg3ZnO4", "space_group": "R-3m", "property": "phonon spectrum", "method": {"name": "harmonic phonons by finite displacements in r²SCAN", "program": "The DFT code for the forces and phonopy 4.13 for the interpolation, with our own scripts for the force constants and sums", "known_error": "In our tests of r²SCAN on insulators without moments, the highest optical frequency at Γ, without any longitudinal shift, was typically 1.3% from the measured one (91 crystals) and the entropy at 298 K 1.2% (62), with nine in ten within about 6 and 4%, but one soft polar mode was 30% too low."}, "notes": ["The force constants are from frozen waves at 8 distinct wavevectors, on a superlattice that is at least 11 Å across.", "The LO–TO splitting is from Born charges and ε∞ found by perturbation theory with r²SCAN.", "The optical frequencies at Γ are without the shift of the longitudinal modes.", "The sums over the modes are given whether or not the crystal survives to each temperature, and leave out anharmonicity and thermal expansion.", "An instability between the calculated wavevectors could be missed, as could a weak one to a uniform strain.", "The Debye temperature is that of a Debye spectrum with the same mean frequency, and can lie far from the usual one, which rests on the sound waves.", "The dispersion's lines are in the reciprocal axes of the conventional cell, and run from Γ up to the wave that doubles the primitive cell. A point with * is interpolated, which is least sure for the lowest branches, and can make a real mode imaginary. At ζ = 0 the longitudinal modes have their shift for that direction.", "Wavevectors q are in the reciprocal axes of the conventional cell.", "The remaining notes are on the crystal's structure and ground state.", "The gap in r²SCAN is typically 20 to 30% too narrow, by our tests."], "structure": {"cell": {"a": 2.987, "c": 29.208}, "sites": [["Mg", "3a", 0, 0, 0], ["Mg", "6c", 0, 0, 0.2503], ["Zn", "3b", 0, 0, 0.5], ["O", "6c", 0, 0, 0.1237], ["O", "6c", 0, 0, 0.3748]], "relaxed_in": "r²SCAN", "starting_structure": "a calculated one from the Materials Project"}, "values": {"has_imaginary_modes": false, "highest_frequency_cm-1": 701, "optical_frequencies_at_gamma_cm-1": [126, 126, 157, 157, 234, 234, 255, 323, 332, 332, 343, 343, 365, 379, 379, 389, 389, 487, 568, 641, 670], "highest_longitudinal_frequency_at_gamma_cm-1": 701, "frequencies_at_zone_boundary_cm-1": {"q = (0, 0, 3/2)": [74, 74, 78, 78, 136, 167, 174, 174, 231, 231, 334, 334, 342, 342, 372, 379, 379, 389, 389, 455, 578, 623, 672, 701], "q = (1/2, 0, 1/2)": [138, 163, 222, 264, 277, 288, 289, 314, 329, 349, 357, 364, 380, 416, 416, 433, 434, 453, 458, 506, 520, 548, 569, 569], "q = (0, 1/2, 1)": [138, 162, 216, 269, 272, 289, 295, 319, 325, 334, 338, 385, 401, 411, 422, 428, 437, 442, 446, 509, 533, 552, 556, 571]}, "dispersion_cm-1": {"(ζ, 0, 0)": {"ζ = 0": [0, 0, 0, 126, 133, 157, 157, 234, 240, 255, 323, 332, 332, 343, 356, 365, 379, 379, 389, 487, 568, 641, 670, 679], "ζ = 3/8*": [133, 159, 203, 242, 263, 264, 282, 307, 342, 346, 366, 376, 391, 402, 402, 407, 424, 429, 460, 484, 508, 551, 576, 616], "ζ = 3/4": [117, 137, 164, 189, 228, 230, 265, 288, 315, 325, 341, 352, 365, 378, 393, 404, 412, 419, 432, 446, 542, 568, 601, 658], "ζ = 9/8*": [92, 101, 126, 128, 171, 184, 199, 239, 246, 265, 333, 339, 353, 369, 377, 382, 395, 397, 402, 453, 571, 604, 656, 667], "ζ = 3/2": [138, 162, 216, 269, 272, 289, 295, 319, 325, 334, 338, 385, 401, 411, 422, 428, 437, 442, 446, 509, 533, 552, 556, 571]}, "(ζ, ζ, 0)": {"ζ = 0": [0, 0, 0, 126, 133, 157, 157, 234, 240, 255, 323, 332, 332, 343, 356, 365, 379, 379, 389, 487, 568, 641, 670, 679], "ζ = 1/6*": [129, 148, 177, 222, 239, 256, 287, 292, 325, 338, 360, 375, 377, 379, 403, 404, 415, 418, 423, 462, 521, 574, 584, 641], "ζ = 1/4": [158, 166, 198, 273, 300, 309, 326, 328, 343, 361, 385, 392, 394, 421, 425, 429, 433, 439, 449, 486, 490, 544, 548, 580], "ζ = 1/3*": [163, 192, 192, 302, 304, 306, 359, 360, 367, 372, 388, 393, 405, 406, 425, 426, 460, 467, 479, 492, 511, 518, 523, 528], "ζ = 1/2": [138, 162, 216, 269, 272, 289, 295, 319, 325, 334, 338, 385, 401, 411, 422, 428, 437, 442, 446, 509, 533, 552, 556, 571]}, "(0, 0, ζ)": {"ζ = 0": [0, 0, 0, 126, 126, 157, 157, 234, 234, 259, 323, 332, 332, 343, 343, 379, 379, 389, 389, 475, 568, 628, 670, 701], "ζ = 3/8*": [20, 20, 38, 120, 120, 161, 161, 234, 234, 247, 333, 333, 333, 343, 343, 379, 379, 389, 389, 472, 570, 627, 670, 701], "ζ = 3/4*": [39, 39, 76, 108, 108, 167, 167, 220, 233, 233, 333, 333, 342, 342, 351, 379, 379, 389, 389, 466, 573, 625, 671, 701], "ζ = 9/8*": [58, 58, 93, 93, 112, 172, 172, 190, 232, 232, 334, 334, 342, 342, 366, 379, 379, 389, 389, 458, 576, 623, 672, 701], "ζ = 3/2": [74, 74, 78, 78, 136, 167, 174, 174, 231, 231, 334, 334, 342, 342, 372, 379, 379, 389, 389, 455, 578, 623, 672, 701]}}, "density_of_states": {"bin_width_cm-1": 40, "percent_of_modes": [0, 0, 1, 6, 5, 5, 6, 10, 11, 14, 16, 7, 4, 6, 4, 2, 2, 0]}, "mean_frequency_cm-1": 368, "mean_frequency_by_element_cm-1": {"Mg": 347, "Zn": 179, "O": 431}, "debye_temperature_of_the_mean_frequency_K": 706, "widest_gap_cm-1": 0, "zero_point_energy_meV_per_atom": 68.5, "vibrational_free_energy_meV_per_atom": {"50 K": 68, "100 K": 68, "200 K": 62, "298 K": 49, "600 K": -26, "1000 K": -181}, "vibrational_entropy_J_per_K_mol_atoms": {"50 K": 0.3, "100 K": 2.3, "200 K": 9.1, "298 K": 15.8, "600 K": 30.8, "1000 K": 43.0}, "isochoric_heat_capacity_J_per_K_mol_atoms": {"50 K": 1.1, "100 K": 5.4, "200 K": 14.5, "298 K": 19.0, "600 K": 23.2, "1000 K": 24.3}, "isochoric_specific_heat_at_298_K_J_per_g_K": 0.753, "mean_on_site_force_constant_N_per_m": {"Mg": 188, "Zn": 145, "O": 186}, "rms_displacement_along_one_axis_at_298_K_Å": {"Mg": 0.064, "Zn": 0.07, "O": 0.066}, "rms_displacement_along_one_axis_at_0_K_Å": {"Mg": 0.047, "Zn": 0.04, "O": 0.052}, "rms_displacement_by_axis_at_298_K_Å": {"Mg": {"c": 0.065, "perpendicular to c": 0.064}, "Zn": {"c": 0.068, "perpendicular to c": 0.071}, "O": {"c": 0.065, "perpendicular to c": 0.066}}}, "ground_state": {"method": "r²SCAN", "program": "dft", "energy_above_hull_meV_per_atom": 26, "magnetic_order": "none"}, "notes_on_the_results": {"notes": ["The zone's boundary is listed only where a wave doubles the cell. The softest mode there has 71% of its kinetic energy on Zn, 16% on O and 13% on Mg, and moves the atoms mostly perpendicular to c. Zn moves furthest.", "The spectrum has no gap wider than 6 cm⁻¹."]}, "run_times": {"this_property": ["r²SCAN single point, 33 runs: from 6 s (8 atoms, 128 k-points) to 18 s (16 atoms, 64 k-points) on 4 vCPUs (AMD EPYC), summing to 7.5 min.", "r²SCAN single point, 29 runs (32 atoms, 32 k-points): 8 to 15 s each on 16 vCPUs (AMD EPYC), summing to 5.5 min.", "r²SCAN DFPT permittivity and Born charges with their ground state (8 atoms, 128 k-points, further k-points of its own for the field's response): 13 s on 4 vCPUs (AMD EPYC).", "phonopy, phonon spectrum and thermal properties from given force constants (8 atoms): 2 s on 4 vCPUs (Intel Xeon).", "phonopy, phonon density of states from given force constants (8 atoms): 2 s on 4 vCPUs (Intel Xeon).", "phonopy, phonon dispersion from given force constants (8 atoms): 2 s on 4 vCPUs (Intel Xeon).", "Together these used 2.0 vCPU-hours."]}}